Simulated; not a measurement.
{"material": "HfMo₂ on GaN(10-10)", "family": "contacts to nitride semiconductors", "design": {"semiconductor": "GaN", "face": "(10-10)", "contact": "HfMo2"}, "name": "HfMo₂ on GaN(10-10)", "semiconductor": "GaN", "semiconductor_face": "(10-10)", "contact": "HfMo2", "contact_structure": "relaxed from COD 1522747", "contact_space_group": "Fd-3m", "spin": "none, so any magnetic order is left out", "terminating_element": null, "segregated_element": null, "method": "Periodic cells of alternating semiconductor and contact, each with two interfaces and its own orientation of the contact, which takes the strain. The learned potential PET-MAD chose each cell's endings and arrangement. Our DFT code then relaxed all but the semiconductor's middle in r²SCAN (PAW, 480 eV). A barrier joins r²SCAN's Fermi level to the bulk's HSE06 band edges through the electrostatic potential in that middle, with spin–orbit coupling in the valence edge. It and the interface energy are means of the cell's two interfaces. The interface energy is against the bulk semiconductor and the strained contact, whose strain energy is the learned potential's, at the chemical potentials given, which are in the middle of any range that is left free, and against the pure element for any added atoms. That with no reservoir has each cell at the potentials that favour it least, of those that the two crystals allow. A relaxation has settled once its forces are under 0.12 eV/Å and the next step promises under 0.03 eV, or once they are under 0.35 eV/Å and two steps have gained under 0.03 eV.", "check_against_measurements": {"summary": "This method failed its comparison with measurements on such contacts. Against published electron barriers of 13 contacts on GaN and AlN, it was 1.16 eV off (root mean square), though studies of n-type and p-type layers differ by more than that among themselves. Within one study, the difference between two contacts was 1.00 eV off, which is worse than the 0.42 eV of predicting none. AlGaN₂, BN, most compounds and interface energies are unchecked. That comparison came before the search was made to favour stoichiometric faces, and a rerun of most of its cases was still worse than predicting none. The calculated gaps of GaN and AlN are 3.15 and 5.61 eV, against a measured 3.43 (Liu et al., MRS Proceedings) and 6.02 (Physical Review B 82, 075208, 2010). So these values are this method's, and aren't known to be a real contact's.", "properties": {}}, "notes": ["with one cell, the barrier is that of the arrangement found, and another search could give a different one", "every interface is clean and at 0 K; the search lets the outer 3 to 4 Å of each crystal mix, which for a reactive metal can take up most or all of the contact, as that may be only 11 Å thick", "the search is short and can miss the lowest arrangement, and the barriers have no image lowering or band bending", "the k-mesh is shifted to leave out the zone's centre, so states at a band's very edge aren't sampled; a negative barrier means that the Fermi level lies in the band, and its size is rough", "VASP supplied the band edges' small steps from the k-mesh to the true extrema, and the spin–orbit shift", "in choosing the cells, any more or less N than a stoichiometric face has was priced at whichever end of the semiconductor's range of chemical potentials favours it least"], "caution": "Some of these results are doubtful; see the notes after them.", "electron_barrier_eV": 0.75, "hole_barrier_eV": 2.41, "hse06_band_gap_eV": 3.15, "interface_energy_J_per_m2": 0.28, "interface_energy_with_no_reservoir_J_per_m2": 0.84, "values_are": "means over the cells", "cells_without_a_result": 0, "barrier_standard_error_eV": 0.27, "barrier_standard_error_is": "from the 0.27 eV by which such a contact's cells usually scatter", "chemical_potentials_against_the_elements_eV": {"Ga": -0.65, "N": -0.65, "Hf": -0.25, "Mo": -0.13}, "cells": [{"contact_face": "(111)", "contact_strains_percent": [3.5, -2.7], "area_angstrom2": 49.7, "formula": "Ga46Hf16Mo25N50", "electron_barrier_eV": 0.75, "hole_barrier_eV": 2.41, "interface_energy_J_per_m2": 0.28, "k_mesh": [6, 4, 1], "largest_force_eV_per_angstrom": 0.015, "relaxation_settled": true, "thickest_mixed_layer_angstrom": 0.7, "contact_atoms": 41, "contact_atoms_over_3.6_angstrom_from_the_semiconductors": 23, "structure_from_the_learned_potential": {"lattice_angstrom": [[0.0, 5.194, 0.0], [-9.565, 0.0, 0.0], [0.073, 0.121, 36.875]], "species": ["Mo", "Mo", "Mo", "Mo", "Mo", "Mo", "Hf", "Hf", "Mo", "N", "Hf", "Hf", "Ga", "N", "N", "N", "Ga", "N", "N", "Ga", "Ga", "Ga", "N", "N", "Ga", "N", "N", "Ga", "Ga", "Ga", "N", "Ga", "N", "Ga", "N", "Ga", "N", "Ga", "N", "Ga", "N", "Ga", "N", "Ga", "N", "Ga", "N", "Ga", "N", "Ga", "N", "Ga", "N", "Ga", "N", "Ga", "N", "Ga", "N", "Ga", "N", "Ga", "N", "Ga", "N", "Ga", "N", "Ga", "N", "Ga", "N", "Ga", "N", "Ga", "N", "Ga", "N", "Ga", "Ga", "Ga", "N", "N", "N", "N", "N", "N", "Ga", "Ga", "Ga", "Ga", "Ga", "Ga", "N", "N", "N", "N", "N", "Ga", "Ga", "Ga", "N", "Ga", "Ga", "N", "N", "N", "Hf", "N", "Hf", "Mo", "Mo", "Hf", "Hf", "Mo", "Mo", "Mo", "Mo", "Mo", "Mo", "Hf", "Hf", "Mo", "Mo", "Hf", "Hf", "Mo", "Mo", "Mo", "Mo", "Mo", "Mo", "Hf", "Hf", "Mo", "Mo", "Hf", "Hf"], "cartesian_positions_angstrom": [[-3.174, 0.946, -12.762], [-0.743, 4.77, -12.64], [-0.772, 2.221, -12.641], [-5.596, 4.79, -12.558], [-5.549, 2.198, -12.546], [-7.999, 3.451, -12.344], [-3.163, 3.605, -11.247], [-7.958, 0.803, -10.626], [-4.713, 0.906, -10.384], [-8.029, 2.919, -10.295], [-1.639, 0.852, -10.177], [-6.197, 3.401, -9.578], [-0.218, 3.371, -9.486], [-3.272, 4.888, -9.376], [-6.356, 0.331, -9.279], [-9.487, 0.224, -9.253], [-3.325, 2.666, -8.866], [-6.351, 3.258, -7.418], [-0.017, 3.245, -7.423], [-6.383, 5.242, -7.326], [-9.532, 5.199, -7.325], [-3.196, 5.118, -7.326], [-3.197, 3.208, -7.09], [-1.595, 0.629, -6.476], [-7.978, 2.625, -6.52], [-4.776, 0.638, -6.454], [-7.962, 0.671, -6.441], [-1.525, 2.576, -6.403], [-4.85, 2.58, -6.368], [-4.783, -0.004, -4.576], [-4.798, 3.241, -4.569], [-1.593, -0.007, -4.588], [-1.58, 3.235, -4.585], [-7.969, 0.0, -4.588], [-7.972, 3.236, -4.646], [-6.377, 2.599, -3.682], [-6.377, 0.642, -3.682], [-3.188, 2.599, -3.682], [-3.188, 0.642, -3.682], [0.0, 2.599, -3.682], [0.0, 0.642, -3.682], [-3.188, 0.002, -1.841], [-3.188, 3.239, -1.841], [0.0, 0.002, -1.841], [0.0, 3.239, -1.841], [-6.377, 0.002, -1.841], [-6.377, 3.239, -1.841], [-4.783, 2.599, -0.92], [-4.783, 0.642, -0.92], [-1.594, 2.599, -0.92], [-1.594, 0.642, -0.92], [-7.971, 2.599, -0.92], [-7.971, 0.642, -0.92], [-1.594, 0.002, 0.92], [-1.594, 3.239, 0.92], [-7.971, 0.002, 0.92], [-7.971, 3.239, 0.92], [-4.783, 0.002, 0.92], [-4.783, 3.239, 0.92], [-3.188, 2.599, 1.841], [-3.188, 0.642, 1.841], [0.0, 2.599, 1.841], [0.0, 0.642, 1.841], [-6.377, 2.599, 1.841], [-6.377, 0.642, 1.841], [0.0, 0.002, 3.682], [0.0, 3.239, 3.682], [-6.377, 0.002, 3.682], [-6.377, 3.239, 3.682], [-3.188, 0.002, 3.682], [-3.188, 3.239, 3.682], [-1.594, 2.6, 4.599], [-1.594, 0.642, 4.608], [-7.968, 2.601, 4.586], [-7.971, 0.649, 4.583], [-4.784, 2.599, 4.596], [-4.785, 0.642, 4.605], [-7.972, 5.199, 6.394], [-4.786, 5.19, 6.43], [-1.592, 5.196, 6.438], [-7.961, 3.248, 6.434], [-4.789, 3.235, 6.455], [-1.594, 3.237, 6.46], [-9.538, 0.656, 7.334], [-6.399, 0.646, 7.34], [-3.197, 0.628, 7.355], [-9.545, 2.61, 7.345], [-3.195, 2.583, 7.357], [-6.384, 2.603, 7.364], [-6.464, 5.198, 9.139], [-9.485, 5.228, 9.151], [-3.201, 5.151, 9.171], [-9.518, 3.274, 9.202], [-3.216, 3.201, 9.228], [-6.38, 3.234, 9.249], [-1.566, 0.686, 9.944], [-4.827, 0.553, 10.045], [-1.571, 2.628, 10.065], [-4.789, 2.499, 10.16], [-7.967, 2.653, 10.177], [-7.971, 0.675, 10.266], [-5.431, 4.94, 11.656], [-1.213, 0.158, 11.704], [-1.464, 3.33, 11.871], [-4.837, 3.038, 12.062], [-7.973, 2.963, 12.187], [-8.006, 0.885, 12.553], [-2.906, 0.602, 12.68], [-3.121, 3.745, 13.098], [-9.548, 3.548, 13.276], [-4.705, 1.216, 13.547], [-6.413, 3.55, 13.789], [-1.561, 1.11, 14.228], [-8.748, 4.894, 15.518], [-6.409, 1.004, 15.508], [-8.743, 2.315, 15.57], [-1.538, 3.692, 15.7], [-3.967, 2.357, 15.683], [-3.996, 4.934, 15.74], [-1.56, 1.043, 17.333], [-6.396, 3.599, 17.198], [-7.94, 1.005, 17.748], [-3.18, 3.628, 17.828], [-9.506, 3.623, 18.357], [-4.792, 1.024, 18.341], [-9.484, 1.022, 20.003], [-4.787, 3.62, 19.925], [-7.141, 2.32, 19.975], [-2.348, 4.925, 19.964], [-7.141, 4.915, 19.968], [-2.348, 2.327, 19.955], [-9.476, 3.621, 21.614], [-4.783, 1.027, 21.555], [-6.322, 3.618, 22.176], [-1.51, 1.025, 22.087], [-7.865, 1.023, 22.783], [-3.154, 3.637, 22.563]]}, "structure_relaxed_in_r2scan": {"lattice_angstrom": [[0.0, 5.194, 0.0], [-9.565, 0.0, 0.0], [-0.002, 0.072, 36.918]], "species": ["Mo", "Mo", "Mo", "Mo", "Mo", "Mo", "Hf", "Hf", "Mo", "N", "Hf", "Hf", "Ga", "N", "N", "N", "Ga", "N", "N", "Ga", "Ga", "Ga", "N", "N", "Ga", "N", "N", "Ga", "Ga", "Ga", "N", "Ga", "N", "Ga", "N", "Ga", "N", "Ga", "N", "Ga", "N", "Ga", "N", "Ga", "N", "Ga", "N", "Ga", "N", "Ga", "N", "Ga", "N", "Ga", "N", "Ga", "N", "Ga", "N", "Ga", "N", "Ga", "N", "Ga", "N", "Ga", "N", "Ga", "N", "Ga", "N", "Ga", "N", "Ga", "N", "Ga", "N", "Ga", "Ga", "Ga", "N", "N", "N", "N", "N", "N", "Ga", "Ga", "Ga", "Ga", "Ga", "Ga", "N", "N", "N", "N", "N", "Ga", "Ga", "Ga", "N", "Ga", "Ga", "N", "N", "N", "Hf", "N", "Hf", "Mo", "Mo", "Hf", "Hf", "Mo", "Mo", "Mo", "Mo", "Mo", "Mo", "Hf", "Hf", "Mo", "Mo", "Hf", "Hf", "Mo", "Mo", "Mo", "Mo", "Mo", "Mo", "Hf", "Hf", "Mo", "Mo", "Hf", "Hf"], "cartesian_positions_angstrom": [[-3.126, 0.999, -12.69], [-0.685, 4.844, -12.633], [-0.75, 2.28, -12.6], [-5.557, 4.833, -12.582], [-5.498, 2.249, -12.553], [-7.97, 3.505, -12.389], [-3.143, 3.66, -11.23], [-7.943, 0.822, -10.616], [-4.678, 0.919, -10.381], [-8.051, 2.92, -10.323], [-1.646, 0.894, -10.131], [-6.209, 3.394, -9.619], [-0.233, 3.418, -9.539], [-3.188, 4.903, -9.309], [-6.36, 0.328, -9.283], [-9.472, 0.256, -9.243], [-3.428, 2.746, -8.862], [-6.352, 3.263, -7.421], [-0.022, 3.257, -7.42], [-6.381, 5.238, -7.346], [-9.526, 5.203, -7.332], [-3.183, 5.118, -7.305], [-3.199, 3.204, -7.064], [-1.584, 0.637, -6.457], [-7.98, 2.633, -6.535], [-4.779, 0.637, -6.445], [-7.954, 0.679, -6.435], [-1.522, 2.584, -6.408], [-4.861, 2.58, -6.368], [-4.785, -0.005, -4.588], [-4.8, 3.243, -4.554], [-1.591, -0.006, -4.595], [-1.58, 3.238, -4.572], [-7.968, 0.002, -4.602], [-7.971, 3.238, -4.637], [-6.377, 2.599, -3.682], [-6.377, 0.642, -3.682], [-3.188, 2.599, -3.682], [-3.188, 0.642, -3.682], [0.0, 2.599, -3.682], [0.0, 0.642, -3.682], [-3.188, 0.002, -1.841], [-3.188, 3.239, -1.841], [0.0, 0.002, -1.841], [0.0, 3.239, -1.841], [-6.377, 0.002, -1.841], [-6.377, 3.239, -1.841], [-4.783, 2.599, -0.92], [-4.783, 0.642, -0.92], [-1.594, 2.599, -0.92], [-1.594, 0.642, -0.92], [-7.971, 2.599, -0.92], [-7.971, 0.642, -0.92], [-1.594, 0.002, 0.92], [-1.594, 3.239, 0.92], [-7.971, 0.002, 0.92], [-7.971, 3.239, 0.92], [-4.783, 0.002, 0.92], [-4.783, 3.239, 0.92], [-3.188, 2.599, 1.841], [-3.188, 0.642, 1.841], [0.0, 2.599, 1.841], [0.0, 0.642, 1.841], [-6.377, 2.599, 1.841], [-6.377, 0.642, 1.841], [0.0, 0.002, 3.682], [0.0, 3.239, 3.682], [-6.377, 0.002, 3.682], [-6.377, 3.239, 3.682], [-3.188, 0.002, 3.682], [-3.188, 3.239, 3.682], [-1.594, 2.6, 4.607], [-1.594, 0.642, 4.602], [-7.969, 2.6, 4.592], [-7.97, 0.649, 4.574], [-4.784, 2.598, 4.604], [-4.785, 0.641, 4.6], [-7.972, 5.2, 6.395], [-4.786, 5.191, 6.437], [-1.592, 5.198, 6.445], [-7.96, 3.249, 6.428], [-4.789, 3.235, 6.451], [-1.594, 3.238, 6.456], [-9.537, 0.657, 7.32], [-6.401, 0.649, 7.328], [-3.197, 0.631, 7.348], [-9.544, 2.61, 7.355], [-3.195, 2.585, 7.37], [-6.385, 2.605, 7.374], [-6.469, 5.206, 9.145], [-9.485, 5.229, 9.157], [-3.201, 5.159, 9.187], [-9.516, 3.276, 9.19], [-3.214, 3.208, 9.223], [-6.384, 3.239, 9.237], [-1.559, 0.69, 9.933], [-4.835, 0.567, 10.025], [-1.567, 2.624, 10.071], [-4.793, 2.503, 10.167], [-7.968, 2.65, 10.196], [-7.975, 0.675, 10.244], [-5.448, 4.936, 11.658], [-1.188, 0.148, 11.706], [-1.467, 3.34, 11.847], [-4.856, 3.035, 12.048], [-7.94, 2.943, 12.179], [-8.021, 0.868, 12.59], [-2.89, 0.575, 12.66], [-3.13, 3.72, 13.051], [-9.569, 3.488, 13.317], [-4.677, 1.19, 13.558], [-6.453, 3.514, 13.77], [-1.56, 1.069, 14.21], [-8.724, 4.873, 15.576], [-6.412, 1.001, 15.556], [-8.732, 2.286, 15.599], [-1.535, 3.657, 15.662], [-3.956, 2.354, 15.689], [-4.008, 4.926, 15.722], [-1.563, 1.029, 17.326], [-6.389, 3.597, 17.217], [-7.94, 1.007, 17.807], [-3.181, 3.625, 17.859], [-9.521, 3.617, 18.372], [-4.78, 1.017, 18.372], [-9.505, 1.021, 20.008], [-4.782, 3.613, 19.973], [-7.147, 2.313, 20.002], [-2.354, 4.912, 19.989], [-7.147, 4.91, 20.006], [-2.355, 2.32, 19.986], [-9.502, 3.613, 21.66], [-4.769, 1.021, 21.602], [-6.366, 3.614, 22.189], [-1.528, 1.024, 22.115], [-7.891, 1.03, 22.814], [-3.156, 3.636, 22.622]]}}], "notes_on_the_results": {"notes": ["in cell 1 the two interfaces together hold much more N than the semiconductor's formula gives, as the search could add and remove atoms; a real contact with less N to draw on could have another barrier", "the search could add or remove atoms at the chemical potentials given, as if from a reservoir, and the interface energy includes what that gained; had the two crystals been their only source, with pure elements left over, the same cells would give 0.84 J/m², or less if those elements reacted in turn"]}, "run_times": ["structure search with the learned potential PET-MAD (137 atoms): 554 s on 16 vCPUs (Intel Xeon).", "r²SCAN relaxation in our DFT code (137 atoms): 359 s on 16 vCPUs (AMD EPYC).", "r²SCAN single point in our DFT code (137 atoms): 4,072 s on 16 vCPUs (AMD EPYC)."]}